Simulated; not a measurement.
{"formula": "HgZn2Se3", "space_group": "Cc", "property": "point defect", "of": {"defect": "Se on Hg's site"}, "method": {"name": "DD-RSH-CAM supercell at one k-point, with the atoms held where r²SCAN+rVV10 left them after a search in PBEsol, and corrected for its size", "program": "VASP 6.6.1, with our DFT code for the band gap and the permittivities, and pydefect 0.10.1 for the correction", "known_error": "This sort of defect wasn't checked systematically, but donors' levels deeper than 0.1 eV were 0.4 eV from measured ones on average, and anion vacancies' 0.2 eV."}, "notes": ["Charges from +4 to −2 were calculated, in a supercell of 48 atoms whose images lie 10.8 Å apart. There, at one mean-value k-point, away from Γ, VASP relaxed 29 defect structures with PBEsol, and then, with r²SCAN+rVV10, the best at each charge that the defect held. A relaxation stops, often at its first step in the second functional, once it is predicted to gain under 4 meV more in the first or 8 meV in the second, and that gain is counted. One that runs out of steps may have up to 50 meV left. The size correction (after Kumagai and Oba) uses a static permittivity of 12.6 to 13.4 by axis.", "Only the nearest neighbours are listed, so longer bonds may be left out.", "The remaining notes are on the crystal's structure and ground state.", "Without spin–orbit coupling, a narrow gap in r²SCAN+rVV10 of a compound of Sb, Te, Hg or Tl can be too wide as well as too narrow.", "With spin–orbit coupling a gap in r²SCAN+rVV10 is usually too narrow, so it needn't be nearer the real one than the gap without."], "caution": "Some of these results are doubtful; see the notes after them.", "structure": {"cell": {"a": 7.094, "b": 12.335, "c": 7.073, "beta": 109.09}, "sites": [["Hg", "4a", 0, 0.0873, 0], ["Zn", "4a", 0.0025, 0.417, 0.0037], ["Zn", "4a", 0.0034, 0.2545, 0.5056], ["Se", "4a", 0.1055, 0.4184, 0.3698], ["Se", "4a", 0.1379, 0.2629, 0.8726], ["Se", "4a", 0.1405, 0.0947, 0.3961]], "relaxed_in": "r²SCAN+rVV10", "starting_structure": "a calculated one from the Alexandria database"}, "values": {"host_band_gap_eV": 1.88, "stable_charges": [2, 1, 0, -2], "further_charges_may_be_stable": true, "transition_levels": [{"charges": "+2/+1", "above_valence_band_eV": 0.3, "below_conduction_band_eV": 1.58}, {"charges": "+1/0", "above_valence_band_eV": 0.57, "below_conduction_band_eV": 1.31}, {"charges": "0/-2", "above_valence_band_eV": 1.74, "below_conduction_band_eV": 0.14}]}, "ground_state": {"method": "r²SCAN+rVV10", "program": "our DFT code", "energy_above_hull_meV_per_atom": 15, "magnetic_order": "none"}, "notes_on_the_results": {"notes": ["VASP then ran DD-RSH-CAM on five of the defect's structures and on the perfect cell, with the atoms held. Those are the states that were stable in r²SCAN or might become so, and the hybrid hasn't tested any other charge. The valence-band top is the perfect cell's highest level, moved by r²SCAN's step from its k-point to the true top, and the gap of 1.9 eV is DD-RSH-CAM's by our DFT code. These values leave out spin–orbit coupling, which narrows the ground state's gap by 0.11 eV. DD-RSH-CAM's share of exact exchange falls from 100% at short range to 13% at long range, which is the inverse of the crystal's electronic permittivity, and is half way between at 0.4 Å.", "As the Fermi level rises through the gap, the defect's charge goes from +2 to +1, then 0, then −2. (+2/+1) lies 0.30 eV above the valence-band top and 1.58 eV below the conduction-band bottom. (+1/0) lies 0.57 eV above the valence-band top and 1.31 eV below the conduction-band bottom. (0/−2) lies 1.74 eV above the valence-band top and 0.14 eV below the conduction-band bottom. It takes more than one electron at once, but there the charge −1 lies 0.05 eV higher, so near that a negative U isn't shown.", "Counting from the valence-band top, the study from r²SCAN+rVV10's energies, in HSE06's gap of 1.4 eV, has (+2/+1) at 0.07 eV; (+1/0) at 0.40 eV; (0/−2) at 1.37 eV. That puts (+2/+1) 1.37 eV, (+1/0) 1.04 eV and (0/−2) 0.07 eV below HSE06's conduction-band bottom.", "At a charge of +2, it has 4 Se at 2.52 to 2.72 Å, where Hg had 4 Se at 2.65 Å. At a charge of +1, with one unpaired electron and 84% of the atoms' spin on two Se, it has 3 Se at 2.52 to 2.66 Å, where Hg had 4 Se at 2.65 Å (of which 1 Se is now 3.12 Å away), and lies 0.6 Å off the site. At a charge of 0, it has 3 Se at 2.51 to 2.64 Å, where Hg had 4 Se at 2.65 Å (of which 1 Se is now 3.40 Å away), and lies 1.0 Å off the site. At a charge of −2, it has 1 Se at 2.43 Å and 2 Zn at 2.48 to 2.57 Å, where Hg had 4 Se at 2.65 Å (of which 3 Se are now 3.02 to 3.63 Å away), and lies 1.7 Å off the site, and one Se atom has moved 1.1 Å away from the defect's site.", "That near the conduction-band bottom, and at so high a charge, (0/−2) may not lie in the gap at all, given the error of the correction for the cell's size."]}, "run_times": {"this_property": ["Our DFT code, r²SCAN DFPT permittivity and Born charges with their ground state (12 atoms, 100 k-points, further k-points of its own for the field's response): 8 s on one H100 GPU.", "Our DFT code, RPA@r²SCAN dielectric matrix at one q-point with its ground state (12 atoms, 3 k-points, 1,220 empty bands, 150 eV screening cutoff): 30 s on 16 vCPUs (AMD EPYC).", "Our DFT code, DD-RSH-CAM single point (12 atoms, 4×4×4 k-mesh): 4.8 min on 16 vCPUs (AMD EPYC).", "Our DFT code, r²SCAN single point, 2 runs (12 atoms): 14 s (36 k-points) and 34 s (135 k-points) on 4 vCPUs (AMD EPYC).", "Our DFT code, r²SCAN single point with band energies (12 atoms, 100 k-points, bands at 150 k-points): 22 s on 16 vCPUs (AMD EPYC).", "Our DFT code, r²SCAN single point with band energies, 2 runs (12 atoms): 22 s (4×4×4 k-mesh, bands at 4 k-points) and 26 s (100 k-points, bands at 5 k-points) on 4 vCPUs (AMD EPYC).", "Our DFT code, HSE06 single point (12 atoms, 4×4×4 k-mesh): 2.6 min on 16 vCPUs (AMD EPYC).", "Our DFT code, r²SCAN DFPT Γ-point phonons, permittivity and Born charges with their ground state (12 atoms, 100 k-points, further k-points of its own for the field's response): 3.1 min on 16 vCPUs (AMD EPYC).", "pydefect, finite-size charge corrections, 31 runs: 2 to 3 s each on 4 vCPUs, summing to 82 s.", "Its runs, timed or not, include those on the perfect crystal, and the semilocal search for the defect's structures."]}}